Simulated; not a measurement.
{"series": "Rh adatoms on Ru(0001), with a pseudomorphic cap beneath them", "what_changes": "the cap", "about": "These values are gathered from the members' own records, and the series may have further members that aren't given here. A pair of members is compared in the methods that have both. The methods disagree on it if two put it in opposite orders, each by more than any stated margin, and it's otherwise too close to tell if one is within that margin. Signs are counted likewise. A percentage is null where the mean size is within the margin. Agreement between methods doesn't show that they're right.", "quantities": [{"quantity": "barrier for hopping, in the easiest direction, in eV", "methods_and_checks": [{"for": ["none"], "about": "Plane-wave PAW in the DFT code. Sites and paths were searched on a learned potential that was corrected to each member's first method, and were converged in every semilocal one, while any hybrid's values are single points. A barrier for hopping is the highest saddle on the lowest route that was found from the adatom's lowest site to a copy of it, less that site's energy. On flat faces, mostly of metals, r²SCAN+rVV10's barriers have a median error of 26% against 87 measurements, which misses our mark of 20%."}, {"for": ["1 Rh layer", "2 Rh layers"], "about": "Plane-wave PAW in the DFT code. Sites and paths were searched on a learned potential that was corrected to each member's first method, and were converged in every semilocal one, while any hybrid's values are single points. A barrier for hopping is the highest saddle on the lowest route that was found from the adatom's lowest site to a copy of it, less that site's energy. On flat faces, mostly of metals, r²SCAN+rVV10's barriers have a median error of 26% against 87 measurements, which misses our mark of 20%. No strained, capped, alloyed or partly covered metal was among them."}], "members": [{"member": "none", "r²SCAN+rVV10": 0.399, "PBEsol": 0.411, "RPBE": 0.367}, {"member": "1 Rh layer", "r²SCAN+rVV10": 0.143, "PBEsol": 0.175, "RPBE": 0.152}, {"member": "2 Rh layers", "note": "Its own record lists a doubt.", "PBEsol": 0.301, "r²SCAN+rVV10": 0.183, "RPBE": 0.252}], "agreement": {"margin": 0.02, "all methods": {"on_each_member's_sign": {"agree": 3, "disagree": 0}, "on_each_pair's_order": {"agree": 3, "disagree": 0}}, "PBEsol against r²SCAN+rVV10": {"on_each_member's_sign": {"agree": 3, "disagree": 0}, "on_each_pair's_order": {"agree": 3, "disagree": 0}, "mean_difference": 0.054, "mean_absolute_difference_as_percent_of_the_mean_size": 22.3, "mean_absolute_difference_in_changes_between_members_as_percent_of_their_mean_size": 41.4}, "RPBE against r²SCAN+rVV10": {"on_each_member's_sign": {"agree": 3, "disagree": 0}, "on_each_pair's_order": {"agree": 3, "disagree": 0}, "mean_difference": 0.0153, "mean_absolute_difference_as_percent_of_the_mean_size": 15.2, "mean_absolute_difference_in_changes_between_members_as_percent_of_their_mean_size": 39.5}}}, {"quantity": "adsorption energy, in eV", "methods_and_checks": ["Plane-wave PAW in the DFT code. Sites and paths were searched on a learned potential that was corrected to each member's first method, and were converged in every semilocal one, while any hybrid's values are single points. An adsorption energy is from the clean slab and the free atom, and is negative where the atom binds. Against 26 measured adsorption energies of metal atoms, nearly all on metals, r²SCAN+rVV10's median error is 26% (0.53 eV; always guessing the measured median gives 15%), and it binds too strongly in 21. That misses our mark of 10%."], "members": [{"member": "none", "r²SCAN+rVV10": -4.908, "PBEsol": -5.714, "RPBE": -4.373}, {"member": "1 Rh layer", "r²SCAN+rVV10": -4.153, "PBEsol": -4.969, "RPBE": -3.651}, {"member": "2 Rh layers", "note": "Its own record lists a doubt.", "PBEsol": -5.26, "r²SCAN+rVV10": -4.387, "RPBE": -3.893}], "agreement": {"margin": 0.02, "all methods": {"on_each_member's_sign": {"agree": 3, "disagree": 0}, "on_each_pair's_order": {"agree": 3, "disagree": 0}}, "PBEsol against r²SCAN+rVV10": {"on_each_member's_sign": {"agree": 3, "disagree": 0}, "on_each_pair's_order": {"agree": 3, "disagree": 0}, "mean_difference": -0.832, "mean_absolute_difference_as_percent_of_the_mean_size": 18.6, "mean_absolute_difference_in_changes_between_members_as_percent_of_their_mean_size": 8.9}, "RPBE against r²SCAN+rVV10": {"on_each_member's_sign": {"agree": 3, "disagree": 0}, "on_each_pair's_order": {"agree": 3, "disagree": 0}, "mean_difference": 0.51, "mean_absolute_difference_as_percent_of_the_mean_size": 11.4, "mean_absolute_difference_in_changes_between_members_as_percent_of_their_mean_size": 5.4}}}]}